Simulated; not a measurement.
{"formula": "SrAuAl4Ge2", "space_group": "R-3m", "property": "surface energy and work function", "of": {"face": "(1 0 -1 4)", "termination": "Al, with Al at 0.30 Å and Ge at 0.77 Å beneath it as cut"}, "method": {"name": "r²SCAN on a slab", "program": "dft", "known_error": "In our r²SCAN tests, work functions were 0.2 eV too low on average and up to 0.7 (37 faces of 16 crystals), and five elements' mean surface energies within 21% of measurement; compounds' are untested."}, "notes": ["The surface stress is rough: in our test on one face of a metal, it went from 0.8 to 1.9 N/m with the mesh and the thickness.", "The cut breaks 3.9 Al–Ge (2.58 Å), 3.9 Au–Al (2.59 Å) and 3.9 Sr–Ge (3.18 Å) bonds per nm², besides 7.9 Al–Al (2.99 to 3.01 Å) contacts, for the two new faces together.", "The slab is bare and stoichiometric. A learned potential (PET-OMat) chose its cut and starting positions, from which r²SCAN relaxed it. A reconstruction may have been missed, and no other thickness was tried.", "The values leave out spin–orbit coupling."], "structure": {"cell": {"a": 4.213, "c": 33.104}, "sites": [["Sr", "3a", 0, 0, 0], ["Au", "3b", 0, 0, 0.5], ["Al", "6c", 0, 0, 0.1934], ["Al", "6c", 0, 0, 0.4209], ["Ge", "6c", 0, 0, 0.2714]], "relaxed_in": "r²SCAN", "starting_structure": "a calculated one, made by putting other elements into a structure from the Materials Project or the Crystallography Open Database and relaxing it with the learned potential PET-OMat", "slab": {"atoms": 32, "thickness_A": 13.4, "surface_cell": {"a": 4.21, "b": 12.06, "gamma": 90.0}}}, "values": {"surface_energy_J_per_m2": 0.83, "work_function_eV": 3.88, "tensile_surface_stress_averaged_over_directions_N_per_m": 0.6, "outer_atoms_move_out_from_slab_middle_A": {"Al": -0.28}}, "ground_state": {"method": "r²SCAN", "program": "dft", "energy_above_hull_meV_per_atom": 0, "magnetic_order": "none"}, "run_times": {"this_property": ["The learned potential PET-OMat, first guess at the structure, which DFT may not use (8 atoms): 10 s on 4 vCPUs (AMD EPYC).", "The learned potential PET-OMat, screening and relaxations of candidate slabs, 3 runs (at most 112 atoms): from 21 s (1 face) to 4.4 min (14 faces) on 16 vCPUs, summing to 5.6 min.", "r²SCAN relaxation in a fixed cell, 4 runs (cell with vacuum): from 13 s (16 atoms, 45 k-points, 6 steps) to 83 s (24 atoms, 36 k-points, 6 steps) on 16 vCPUs, summing to 3.4 min.", "r²SCAN single point, 8 runs: from 13 s (16 atoms, 104 k-points, cell with vacuum) to 3.0 min (48 atoms, 35 k-points, cell with vacuum) on 16 vCPUs, summing to 8.5 min.", "Together these used 4.7 vCPU-hours.", "These runs were for 4 cuts of its faces together."]}}